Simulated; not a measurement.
{"formula": "LiMnP2O7", "space_group": "C2", "property": "Bader charges", "method": {"name": "r²SCAN+U (U = 1.7 eV on Mn), with Bader's analysis of the density", "program": "our DFT code", "known_error": "In our tests on over 100 crystals, our DFT code's and VASP's mean charges of an element differed by 0.01 e in the median, and by about 0.3 e at most, in perchlorates, where our DFT code's match a calculation with all the electrons."}, "notes": ["Sites are numbered by element in the order of the structure's list, and are given only where an element's atoms differ by 0.05 e or more.", "A Bader charge is not an oxidation state: in a salt it's usually smaller, and in an alloy it also counts how the atoms share the space.", "Our own script averages the atoms' charges, and gives any maximum of the density on a bond between two like atoms of a non-metal or metalloid to those atoms.", "The remaining notes are on the crystal's structure and ground state.", "In our tests on oxides, the gap in r²SCAN with a U missed measured ones by 0.5 eV on average, and was about as often too wide as too narrow.", "r²SCAN+U can choose the wrong magnetic order, or give one to a crystal that really has none."], "structure": {"cell": {"a": 6.713, "b": 8.026, "c": 4.542, "beta": 107.37}, "sites": [["Li", "2a", 0, 0, 0], ["Mn", "2a", 0, 0.3771, 0], ["P", "4c", 0.1994, 0.7128, 0.4083], ["O", "2b", 0, 0.7751, 0.5], ["O", "4c", 0.1251, 0.1981, 0.284], ["O", "4c", 0.1623, 0.5395, 0.2693], ["O", "4c", 0.2315, 0.8438, 0.1901]], "relaxed_in": "r²SCAN+U (U = 1.7 eV on Mn)", "starting_structure": "a calculated one from the Materials Project"}, "values": {"mean_charges_e": {"Li": 0.92, "Mn": 1.98, "P": 3.9, "O": -1.53}, "charges_of_unlike_sites_e": {"O1": -1.62, "O2": -1.48, "O3": -1.49, "O4": -1.56}, "mean_basin_volumes_Å3": {"Li": 3.4, "Mn": 8.0, "P": 2.7, "O": 14.3}}, "ground_state": {"method": "r²SCAN+U", "program": "our DFT code", "energy_above_hull_meV_per_atom": 0, "magnetic_order": "antiferromagnetic"}, "run_times": {"this_property": ["Our DFT code, r²SCAN+U single point with Bader charges (22 atoms, 192 k-points, spin-polarised): 22 s on 16 vCPUs (AMD EPYC)."]}}